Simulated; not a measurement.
{"formula": "PdRhO3", "space_group": "Cmmm", "property": "magnetic ordering temperature, exchange couplings and magnons", "method": {"name": "r²SCAN linear response, with a classical Monte Carlo", "program": "The DFT code and UppASD 6.0.2"}, "notes": ["These values belong to the calculated collinear order, which may well not be the real one, and another order would have others.", "The spins are turned slightly, with all the electrons free to relax, and the energy is mapped on E = −Σ J e·e over pairs of unit vectors, so a positive J favours parallel spins.", "The Curie–Weiss temperature is much rougher than an ordering temperature, and can have the wrong sign where couplings compete.", "A coupling's neighbours are the number of such pairs that an atom of its first site has, on average.", "An element's sites are numbered as they come in the structure.", "The remaining notes are on the crystal's structure and ground state.", "Without a U, r²SCAN can turn an insulating oxide or halide with moments into a metal.", "r²SCAN can give a metal moments that are too large, or that the real one lacks, and can choose the wrong order."], "caution": "Some of these results are doubtful; see the notes after them.", "values": {"neel_temperature_K": 142, "mean_field_temperature_K": 197, "curie_weiss_temperature_K": 154, "model_keeps_the_order": true, "magnon_bandwidth_meV": 158, "fastest_magnon_speed_km_per_s": 15, "slowest_magnon_speed_km_per_s": 11, "mean_spins_with_what_they_induce_μB": {"Rh": 1.06}, "chief_couplings": [{"pair": "Rh–Rh", "distance_Å": 3.07, "neighbours": 2, "spins": "parallel", "J_meV": 15.5}, {"pair": "Rh–Rh", "distance_Å": 3.65, "neighbours": 2, "spins": "opposed", "J_meV": -2.6}, {"pair": "Rh–Rh", "distance_Å": 4.77, "neighbours": 4, "spins": "opposed", "J_meV": -0.44}, {"pair": "Rh–Rh", "distance_Å": 6.19, "neighbours": 2, "spins": "parallel", "J_meV": 1.2}, {"pair": "Rh–Rh", "distance_Å": 6.19, "neighbours": 2, "spins": "parallel", "J_meV": 0.5}, {"pair": "Rh–Rh", "distance_Å": 6.91, "neighbours": 8, "spins": "parallel", "J_meV": 0.9}, {"pair": "Rh–Rh", "distance_Å": 8.71, "neighbours": 4, "spins": "parallel", "J_meV": 0.5}, {"pair": "Rh–Rh", "distance_Å": 8.71, "neighbours": 4, "spins": "parallel", "J_meV": 0.1}]}, "structure": {"cell": {"a": 7.304, "b": 9.996, "c": 3.066}, "sites": [["Pd", "2a", 0, 0, 0], ["Pd", "2b", 0.5, 0, 0], ["Rh", "4f", 0.25, 0.25, 0.5], ["O", "4j", 0, 0.1441, 0.5], ["O", "8p", 0.1883, 0.3642, 0]], "relaxed_in": "r²SCAN", "starting_structure": "a calculated one from the Alexandria database"}, "ground_state": {"method": "r²SCAN", "program": "dft", "energy_above_hull_meV_per_atom": 82, "magnetic_order": "antiferromagnetic", "kind_of_order_is_decided_in_this_method": null}, "notes_on_the_results": {"notes": ["An oxide or a halide without a gap is often a false metal, whose couplings can be far from the real crystal's.", "In this calculation it is a metal. The moment on O2 (0.15 μB) counts as induced, and not as a spin. Induced moments are by Hirshfeld's partitioning.", "All of one atom's couplings add up to: Rh +51.0 meV. In such a sum each counts as positive where it favours this order. The model fades them out between 12 and 24 Å, and each sum is of the faded ones, though the chief couplings are given whole. In the model, parallel spins lie 5.6 meV per spin above this order, with the structure held.", "In the model this order is stable against every small turn, so no spiral, canting or other order lies lower.", "Moments this small change their size as they turn, which the model leaves out, so the temperatures may be wrong by a factor of two or more.", "The magnons are from linear spin-wave theory without anisotropy. The higher magnons would be broadened by the electrons' spin flips. The model holds these small moments at a fixed size, so its magnons may be far off.", "The response is on a k-mesh of 1,024 points, with a smearing of 0.1 eV.", "A metal's distant couplings converge slowly. In our test on 142 metals of up to 16 atoms, by the force theorem, a k-mesh 1.5 times as fine, with the couplings faded out by 36 Å, changed the mean-field temperature by a median 1%. It changed those stiffnesses and magnon speeds that we would give as values by a median 3%, and one in ten by over 14%, and it reversed the order's stability against small turns in 9 of the metals.", "The remaining notes are on the crystal's structure and ground state.", "Whether the kind of order is decided isn't given, since it didn't pass our checks."]}, "run_times": {"this_property": ["r²SCAN single point (10 atoms, 144 k-points, spin-polarised, light settings): 25 s on 4 vCPUs (Intel Xeon).", "r²SCAN single point with exchange couplings (10 atoms, 1,024 k-points, spin-polarised): 8.9 min on 16 vCPUs (Intel Xeon).", "UppASD, classical Heisenberg Monte Carlo temperature scan with the model's ground state and spin waves (2 spins and 1,022 couplings per cell, supercells of some thousands of spins): 6.9 min on 2 vCPUs (AMD EPYC).", "Together these used 2.6 vCPU-hours."]}}